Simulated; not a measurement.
{"series": "dissociative adsorption, as the site's atoms change (reaction: Si₃H₈(g) → SiH(SiH₃)₂* + H*; crystal: Si; face: (001)-2×1; cover of the other sites: none; site: the two atoms of one dimer)", "what_changes": "the site's atoms", "about": "These values are gathered from the members' own records, and the series may have further members that aren't given here. A pair of members is compared in the methods that have both. The methods disagree on it if two put it in opposite orders, each by more than any stated margin, and it's otherwise too close to tell if one is within that margin. Signs are counted likewise. A percentage is null where the mean size is within the margin. Agreement between methods doesn't show that they're right.", "quantities": [{"quantity": "the barrier from the lowest earlier minimum on the surface to the saddle, in eV", "methods_and_checks": ["Plane-wave PAW DFT on slabs in the DFT code, with no zero-point terms. A learned potential proposed the structures, r²SCAN+rVV10 converged them, and any other method is a single point on those. This sort of step missed our check against measurements. Against 3 measured activation energies of hydrides' and HCl's sticking on Si(001) and Ge(001), with zero-point terms added and the lowest of our mechanisms for each, r²SCAN+rVV10 was off by 0.33 eV on average (98% of their mean size), and too low in each. On the same structures the error was 0.26 eV (77%) in HSE06-D3(BJ), 0.21 eV (62%) in rev-vdW-DF2, 0.19 eV (57%) in RPBE. An apparent activation energy of sticking is only a rough measure of the saddle's energy from the gas. RPBE has no dispersion term, so can put a state that dispersion binds, as it does a large adsorbed molecule, far too high. The methods' agreement is therefore also counted without it."], "members": [{"member": "at the two atoms of one dimer (bare Ge and bare Ge)", "r²SCAN+rVV10": 0.4, "HSE06-D3(BJ)": 0.55, "rev-vdW-DF2": 0.56, "RPBE": 0.47}, {"member": "at the two atoms of one dimer (bare Si and bare Ge)", "r²SCAN+rVV10": 0.25, "HSE06-D3(BJ)": 0.35, "rev-vdW-DF2": 0.39, "RPBE": 0.29}, {"member": "at the two atoms of one dimer (bare Si and bare Si)", "note": "Its own record lists a doubt.", "r²SCAN+rVV10": 0.28, "HSE06-D3(BJ)": 0.35, "rev-vdW-DF2": 0.35, "RPBE": 0.07}], "agreement": {"margin": 0.03, "all methods but RPBE": {"on_each_member's_sign": {"agree": 3, "disagree": 0}, "on_each_pair's_order": {"agree": 2, "disagree": 0, "too_close_to_tell": 1}}, "all methods": {"on_each_member's_sign": {"agree": 3, "disagree": 0}, "on_each_pair's_order": {"agree": 2, "disagree": 0, "too_close_to_tell": 1}}, "HSE06-D3(BJ) against r²SCAN+rVV10": {"on_each_member's_sign": {"agree": 3, "disagree": 0}, "on_each_pair's_order": {"agree": 2, "disagree": 0, "too_close_to_tell": 1}, "mean_difference": 0.107, "mean_absolute_difference_as_percent_of_the_mean_size": 34.4, "mean_absolute_difference_in_changes_between_members_as_percent_of_their_mean_size": 53.3}, "rev-vdW-DF2 against r²SCAN+rVV10": {"on_each_member's_sign": {"agree": 3, "disagree": 0}, "on_each_pair's_order": {"agree": 2, "disagree": 0, "too_close_to_tell": 1}, "mean_difference": 0.123, "mean_absolute_difference_as_percent_of_the_mean_size": 39.8, "mean_absolute_difference_in_changes_between_members_as_percent_of_their_mean_size": 60.0}, "RPBE against r²SCAN+rVV10": {"on_each_member's_sign": {"agree": 3, "disagree": 0}, "on_each_pair's_order": {"agree": 2, "disagree": 0, "too_close_to_tell": 1}, "mean_difference": -0.0333, "mean_absolute_difference_as_percent_of_the_mean_size": 34.4, "mean_absolute_difference_in_changes_between_members_as_percent_of_their_mean_size": 186.7}}}, {"quantity": "the largest rise on the whole way from the reactants to the products, any desorption included, in eV", "methods_and_checks": ["Plane-wave PAW DFT on slabs in the DFT code, with no zero-point terms. A learned potential proposed the structures, r²SCAN+rVV10 converged them, and any other method is a single point on those. This sort of step missed our check against measurements. Against 3 measured activation energies of hydrides' and HCl's sticking on Si(001) and Ge(001), with zero-point terms added and the lowest of our mechanisms for each, r²SCAN+rVV10 was off by 0.33 eV on average (98% of their mean size), and too low in each. On the same structures the error was 0.26 eV (77%) in HSE06-D3(BJ), 0.21 eV (62%) in rev-vdW-DF2, 0.19 eV (57%) in RPBE. An apparent activation energy of sticking is only a rough measure of the saddle's energy from the gas. RPBE has no dispersion term, so can put a state that dispersion binds, as it does a large adsorbed molecule, far too high. The methods' agreement is therefore also counted without it."], "members": [{"member": "at the two atoms of one dimer (bare Ge and bare Ge)", "r²SCAN+rVV10": 0.4, "HSE06-D3(BJ)": 0.55, "rev-vdW-DF2": 0.56, "RPBE": 0.68}, {"member": "at the two atoms of one dimer (bare Si and bare Ge)", "r²SCAN+rVV10": 0.25, "HSE06-D3(BJ)": 0.35, "rev-vdW-DF2": 0.39, "RPBE": 0.44}, {"member": "at the two atoms of one dimer (bare Si and bare Si)", "note": "Its own record lists a doubt.", "r²SCAN+rVV10": 0.28, "HSE06-D3(BJ)": 0.35, "rev-vdW-DF2": 0.35, "RPBE": 0.25}], "agreement": {"margin": 0.03, "all methods but RPBE": {"on_each_member's_sign": {"agree": 3, "disagree": 0}, "on_each_pair's_order": {"agree": 2, "disagree": 0, "too_close_to_tell": 1}}, "all methods": {"on_each_member's_sign": {"agree": 3, "disagree": 0}, "on_each_pair's_order": {"agree": 2, "disagree": 0, "too_close_to_tell": 1}}, "HSE06-D3(BJ) against r²SCAN+rVV10": {"on_each_member's_sign": {"agree": 3, "disagree": 0}, "on_each_pair's_order": {"agree": 2, "disagree": 0, "too_close_to_tell": 1}, "mean_difference": 0.107, "mean_absolute_difference_as_percent_of_the_mean_size": 34.4, "mean_absolute_difference_in_changes_between_members_as_percent_of_their_mean_size": 53.3}, "rev-vdW-DF2 against r²SCAN+rVV10": {"on_each_member's_sign": {"agree": 3, "disagree": 0}, "on_each_pair's_order": {"agree": 2, "disagree": 0, "too_close_to_tell": 1}, "mean_difference": 0.123, "mean_absolute_difference_as_percent_of_the_mean_size": 39.8, "mean_absolute_difference_in_changes_between_members_as_percent_of_their_mean_size": 60.0}, "RPBE against r²SCAN+rVV10": {"on_each_member's_sign": {"agree": 3, "disagree": 0}, "on_each_pair's_order": {"agree": 2, "disagree": 0, "too_close_to_tell": 1}, "mean_difference": 0.147, "mean_absolute_difference_as_percent_of_the_mean_size": 53.8, "mean_absolute_difference_in_changes_between_members_as_percent_of_their_mean_size": 206.7}}}, {"quantity": "the saddle's energy from the gas, in eV", "methods_and_checks": ["Plane-wave PAW DFT on slabs in the DFT code, with no zero-point terms. A learned potential proposed the structures, r²SCAN+rVV10 converged them, and any other method is a single point on those. This sort of step missed our check against measurements. Against 3 measured activation energies of hydrides' and HCl's sticking on Si(001) and Ge(001), with zero-point terms added and the lowest of our mechanisms for each, r²SCAN+rVV10 was off by 0.33 eV on average (98% of their mean size), and too low in each. On the same structures the error was 0.26 eV (77%) in HSE06-D3(BJ), 0.21 eV (62%) in rev-vdW-DF2, 0.19 eV (57%) in RPBE. An apparent activation energy of sticking is only a rough measure of the saddle's energy from the gas. RPBE has no dispersion term, so can put a state that dispersion binds, as it does a large adsorbed molecule, far too high. The methods' agreement is therefore also counted without it."], "members": [{"member": "at the two atoms of one dimer (bare Ge and bare Ge)", "r²SCAN+rVV10": -0.37, "HSE06-D3(BJ)": -0.49, "rev-vdW-DF2": -0.2, "RPBE": 0.68}, {"member": "at the two atoms of one dimer (bare Si and bare Ge)", "r²SCAN+rVV10": -0.58, "HSE06-D3(BJ)": -0.74, "rev-vdW-DF2": -0.44, "RPBE": 0.44}, {"member": "at the two atoms of one dimer (bare Si and bare Si)", "note": "Its own record lists a doubt.", "r²SCAN+rVV10": -0.5, "HSE06-D3(BJ)": -0.69, "rev-vdW-DF2": -0.43, "RPBE": 0.25}], "agreement": {"margin": 0.03, "all methods but RPBE": {"on_each_member's_sign": {"agree": 3, "disagree": 0}, "on_each_pair's_order": {"agree": 2, "disagree": 0, "too_close_to_tell": 1}}, "all methods": {"on_each_member's_sign": {"agree": 0, "disagree": 3}, "on_each_pair's_order": {"agree": 2, "disagree": 1}}, "HSE06-D3(BJ) against r²SCAN+rVV10": {"on_each_member's_sign": {"agree": 3, "disagree": 0}, "on_each_pair's_order": {"agree": 3, "disagree": 0}, "mean_difference": -0.157, "mean_absolute_difference_as_percent_of_the_mean_size": 32.4, "mean_absolute_difference_in_changes_between_members_as_percent_of_their_mean_size": 33.3}, "rev-vdW-DF2 against r²SCAN+rVV10": {"on_each_member's_sign": {"agree": 3, "disagree": 0}, "on_each_pair's_order": {"agree": 2, "disagree": 0, "too_close_to_tell": 1}, "mean_difference": 0.127, "mean_absolute_difference_as_percent_of_the_mean_size": 26.2, "mean_absolute_difference_in_changes_between_members_as_percent_of_their_mean_size": 47.6}, "RPBE against r²SCAN+rVV10": {"on_each_member's_sign": {"agree": 0, "disagree": 3}, "on_each_pair's_order": {"agree": 2, "disagree": 1}, "mean_difference": 0.94, "mean_absolute_difference_as_percent_of_the_mean_size": 194.5, "mean_absolute_difference_in_changes_between_members_as_percent_of_their_mean_size": 142.9}}}, {"quantity": "the adsorption energy, in eV", "methods_and_checks": ["Plane-wave PAW DFT on slabs in the DFT code, with no zero-point terms. A learned potential proposed the structures, r²SCAN+rVV10 converged them, and any other method is a single point on those. This sort of step missed our check against measurements. Against 3 measured activation energies of hydrides' and HCl's sticking on Si(001) and Ge(001), with zero-point terms added and the lowest of our mechanisms for each, r²SCAN+rVV10 was off by 0.33 eV on average (98% of their mean size), and too low in each. On the same structures the error was 0.26 eV (77%) in HSE06-D3(BJ), 0.21 eV (62%) in rev-vdW-DF2, 0.19 eV (57%) in RPBE. An apparent activation energy of sticking is only a rough measure of the saddle's energy from the gas. RPBE has no dispersion term, so can put a state that dispersion binds, as it does a large adsorbed molecule, far too high. The methods' agreement is therefore also counted without it."], "members": [{"member": "at the two atoms of one dimer (bare Ge and bare Ge)", "r²SCAN+rVV10": -0.76, "HSE06-D3(BJ)": -1.04, "rev-vdW-DF2": -0.76, "RPBE": 0.2}, {"member": "at the two atoms of one dimer (bare Si and bare Ge)", "r²SCAN+rVV10": -0.83, "HSE06-D3(BJ)": -1.09, "rev-vdW-DF2": -0.83, "RPBE": 0.14}, {"member": "at the two atoms of one dimer (bare Si and bare Si)", "note": "Its own record lists a doubt.", "r²SCAN+rVV10": -0.78, "HSE06-D3(BJ)": -1.05, "rev-vdW-DF2": -0.78, "RPBE": 0.19}], "agreement": {"margin": 0.03, "all methods but RPBE": {"on_each_member's_sign": {"agree": 3, "disagree": 0}, "on_each_pair's_order": {"agree": 2, "disagree": 0, "too_close_to_tell": 1}}, "all methods": {"on_each_member's_sign": {"agree": 0, "disagree": 3}, "on_each_pair's_order": {"agree": 2, "disagree": 0, "too_close_to_tell": 1}}, "HSE06-D3(BJ) against r²SCAN+rVV10": {"on_each_member's_sign": {"agree": 3, "disagree": 0}, "on_each_pair's_order": {"agree": 2, "disagree": 0, "too_close_to_tell": 1}, "mean_difference": -0.27, "mean_absolute_difference_as_percent_of_the_mean_size": 34.2, "mean_absolute_difference_in_changes_between_members_as_percent_of_their_mean_size": 28.6}, "rev-vdW-DF2 against r²SCAN+rVV10": {"on_each_member's_sign": {"agree": 3, "disagree": 0}, "on_each_pair's_order": {"agree": 2, "disagree": 0, "too_close_to_tell": 1}, "mean_difference": 0.0, "mean_absolute_difference_as_percent_of_the_mean_size": 0.0, "mean_absolute_difference_in_changes_between_members_as_percent_of_their_mean_size": 0.0}, "RPBE against r²SCAN+rVV10": {"on_each_member's_sign": {"agree": 0, "disagree": 3}, "on_each_pair's_order": {"agree": 2, "disagree": 0, "too_close_to_tell": 1}, "mean_difference": 0.967, "mean_absolute_difference_as_percent_of_the_mean_size": 122.4, "mean_absolute_difference_in_changes_between_members_as_percent_of_their_mean_size": 14.3}}}, {"quantity": "the reaction energy, in eV", "methods_and_checks": ["Plane-wave PAW DFT on slabs in the DFT code, with no zero-point terms. A learned potential proposed the structures, r²SCAN+rVV10 converged them, and any other method is a single point on those. This sort of step missed our check against measurements. Against 3 measured activation energies of hydrides' and HCl's sticking on Si(001) and Ge(001), with zero-point terms added and the lowest of our mechanisms for each, r²SCAN+rVV10 was off by 0.33 eV on average (98% of their mean size), and too low in each. On the same structures the error was 0.26 eV (77%) in HSE06-D3(BJ), 0.21 eV (62%) in rev-vdW-DF2, 0.19 eV (57%) in RPBE. An apparent activation energy of sticking is only a rough measure of the saddle's energy from the gas. RPBE has no dispersion term, so can put a state that dispersion binds, as it does a large adsorbed molecule, far too high. The methods' agreement is therefore also counted without it."], "members": [{"member": "at the two atoms of one dimer (bare Ge and bare Ge)", "r²SCAN+rVV10": -2.19, "HSE06-D3(BJ)": -2.48, "rev-vdW-DF2": -1.87, "RPBE": -0.79}, {"member": "at the two atoms of one dimer (bare Si and bare Ge)", "r²SCAN+rVV10": -2.5, "HSE06-D3(BJ)": -2.78, "rev-vdW-DF2": -2.22, "RPBE": -1.17}, {"member": "at the two atoms of one dimer (bare Si and bare Si)", "note": "Its own record lists a doubt. In RPBE another of its products lies lower.", "r²SCAN+rVV10": -2.82, "HSE06-D3(BJ)": -3.09, "rev-vdW-DF2": -2.6, "RPBE": -1.56}], "agreement": {"margin": 0.03, "all methods but RPBE": {"on_each_member's_sign": {"agree": 3, "disagree": 0}, "on_each_pair's_order": {"agree": 3, "disagree": 0}}, "all methods": {"on_each_member's_sign": {"agree": 3, "disagree": 0}, "on_each_pair's_order": {"agree": 3, "disagree": 0}}, "HSE06-D3(BJ) against r²SCAN+rVV10": {"on_each_member's_sign": {"agree": 3, "disagree": 0}, "on_each_pair's_order": {"agree": 3, "disagree": 0}, "mean_difference": -0.28, "mean_absolute_difference_as_percent_of_the_mean_size": 11.2, "mean_absolute_difference_in_changes_between_members_as_percent_of_their_mean_size": 3.2}, "rev-vdW-DF2 against r²SCAN+rVV10": {"on_each_member's_sign": {"agree": 3, "disagree": 0}, "on_each_pair's_order": {"agree": 3, "disagree": 0}, "mean_difference": 0.273, "mean_absolute_difference_as_percent_of_the_mean_size": 10.9, "mean_absolute_difference_in_changes_between_members_as_percent_of_their_mean_size": 15.9}, "RPBE against r²SCAN+rVV10": {"on_each_member's_sign": {"agree": 3, "disagree": 0}, "on_each_pair's_order": {"agree": 3, "disagree": 0}, "mean_difference": 1.33, "mean_absolute_difference_as_percent_of_the_mean_size": 53.1, "mean_absolute_difference_in_changes_between_members_as_percent_of_their_mean_size": 22.2}}}]}